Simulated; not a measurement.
{"formula": "La3In4Ga2", "space_group": "C2/m", "property": "electric field gradients and quadrupole couplings", "method": {"name": "r²SCAN", "program": "dft", "known_error": "In our tests on 74 crystals, 83 quadrupole couplings of various elements lay typically 10% from the measured ones, and within 25% four times in five, though small ones can be far off."}, "notes": ["The gradients are for atoms at rest. Vzz is the tensor's principal value of largest size. A coupling is the size of eQVzz/h, for the isotope's tabulated quadrupole moment Q (Stone, IAEA, INDC(NDS)-0833, 2021). A site's number counts its element's sites in the structure's order.", "Spin–orbit coupling is left out, which can move the gradients at and beside In. In our tests it moved some heavy elements' by next to nothing, and Bi's in Bi₂Se₃ by over half."], "caution": "Some of these results are doubtful; see the notes after them.", "structure": {"cell": {"a": 12.094, "b": 4.606, "c": 9.21, "beta": 101.87}, "sites": [["La", "2a", 0, 0, 0], ["La", "4i", 0.3302, 0, 0.338], ["In", "4i", 0.0429, 0, 0.3693], ["In", "4i", 0.2894, 0, 0.9447], ["Ga", "4i", 0.367, 0, 0.6965]], "relaxed_in": "r²SCAN", "starting_structure": "a calculated one from the Alexandria database"}, "values": {"sites": {"La1": {"Vzz_1e21_V_per_m2": 2.41, "asymmetry": 0.95, "isotope": "139La", "quadrupole_coupling_size_MHz": 12.0, "highest_NQR_line_MHz": 2.33}, "La2": {"Vzz_1e21_V_per_m2": 3.51, "asymmetry": 0.44, "isotope": "139La", "quadrupole_coupling_size_MHz": 17.5, "highest_NQR_line_MHz": 3.68}, "In1": {"Vzz_1e21_V_per_m2": 0.88, "asymmetry": 0.2, "isotope": "115In", "quadrupole_coupling_size_MHz": 16.4, "highest_NQR_line_MHz": 2.72}, "In2": {"Vzz_1e21_V_per_m2": 1.52, "asymmetry": 0.81, "isotope": "115In", "quadrupole_coupling_size_MHz": 28.3, "highest_NQR_line_MHz": 4.47}, "Ga": {"Vzz_1e21_V_per_m2": 0.73, "asymmetry": 0.61, "Vzz_axis": "at 87° to its shortest bond (to In)", "isotope": "69Ga", "quadrupole_coupling_size_MHz": 3.02, "highest_NQR_line_MHz": 1.6}}}, "ground_state": {"method": "r²SCAN", "program": "dft", "energy_above_hull_meV_per_atom": 36, "magnetic_order": "none"}, "notes_on_the_results": {"notes": ["By Löwdin's projections, Ga's p orbital along the axis of Vzz holds 0.82 electrons, and the two across it 0.77 each on average. These counts move charge from anions to cations, so they compare only between sites with like neighbours, and to about 0.03 electron. In our tests an imbalance of under 0.2 electron followed the gradient poorly.", "At La1, La2, In1 and In2, a coarser mesh of k-points may change the gradient by up to a quarter, or by 0.04 × 10²¹ V/m² where it is small.", "Where the asymmetry is near 1, Vzz's sign and axis say little."]}, "run_times": {"this_property": ["r²SCAN single point with electric field gradients, 2 runs (9 atoms): 21 s (768 k-points) and 30 s (1,620 k-points) on 16 vCPUs (AMD EPYC).", "r²SCAN single point (9 atoms, 384 k-points): 18 s on 16 vCPUs (AMD EPYC).", "Together these used 18 vCPU-minutes."]}}